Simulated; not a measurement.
{"formula": "Ti2TaZn2", "space_group": "I4/mmm", "property": "electric field gradients and quadrupole couplings", "method": {"name": "r²SCAN", "program": "dft", "known_error": "In our tests on 74 crystals, none a known magnet or with a U, 83 quadrupole couplings lay typically 10% from the measured ones, but small ones can be far off, and in four salts with nearly degenerate d orbitals Fe's Mössbauer splittings were mostly 1.6 to 3 times too large."}, "notes": ["The gradients are for atoms at rest. Vzz is the tensor's principal value of largest size. A coupling is the size of eQVzz/h, for the isotope's tabulated quadrupole moment Q (Stone, IAEA, INDC(NDS)-0833, 2021).", "Spin–orbit coupling is left out, which can move the gradients at and beside Ta. In our tests it moved some heavy elements' by next to nothing, and Bi's in Bi₂Se₃ by over half.", "The gradients are those of the magnetic state, whose order, uneven filling of the orbitals or slight distortion can give a site a gradient or an asymmetry that the structure's symmetry forbids. Where it makes a site's atoms differ, the largest is given. An NQR line leaves out the hyperfine field of that order, which would split it.", "The remaining notes are on the crystal's structure and ground state.", "r²SCAN can give a metal moments that are too large, or that the real one lacks, and can choose the wrong order."], "caution": "Some of these results are doubtful; see the notes after them.", "structure": {"cell": {"a": 2.813, "c": 20.311}, "sites": [["Ti", "4e", 0, 0, 0.3886], ["Ta", "2a", 0, 0, 0], ["Zn", "4e", 0, 0, 0.2079]], "relaxed_in": "r²SCAN", "starting_structure": "a calculated one from the Alexandria database"}, "values": {"sites": {"Ti": {"Vzz_1e21_V_per_m2": -0.04}, "Ta": {"Vzz_1e21_V_per_m2": -12.8, "asymmetry": 0.04, "isotope": "181Ta", "quadrupole_coupling_size_MHz": 983, "highest_NQR_line_MHz": 211}, "Zn": {"Vzz_1e21_V_per_m2": -1.41, "asymmetry": 0.01, "Vzz_axis": "along c", "isotope": "67Zn", "quadrupole_coupling_size_MHz": 4.17, "highest_NQR_line_MHz": 1.25}}}, "ground_state": {"method": "r²SCAN", "program": "dft", "energy_above_hull_meV_per_atom": 108, "magnetic_order": "antiferromagnetic", "kind_of_order_is_decided_in_this_method": false}, "notes_on_the_results": {"notes": ["At Ti and Ta, a coarser mesh of k-points may change the gradient by up to a quarter, or by 0.04 × 10²¹ V/m² where it is small.", "At Ti the asymmetry comes out as 0.22, and 49Ti's coupling and highest NQR line as 0.224 and 0.048 MHz. Only Vzz is given as a value, and it shows only that the gradient is near zero, since in a metal so small a one may be mostly the k-mesh's noise.", "The remaining notes are on the crystal's structure and ground state.", "The crystal's relaxation began in space group C2/c with 10 atoms in the primitive cell, and ended within 0.03 Å of the higher symmetry of space group I4/mmm.", "The magnetic order is undecided, since the lowest states are too close to rank with confidence."]}, "run_times": {"this_property": ["r²SCAN single point with electric field gradients, 2 runs (20 atoms, spin-polarised): 3.7 min (280 k-points) and 4.2 min (630 k-points) on 16 vCPUs (Intel Xeon)."]}}